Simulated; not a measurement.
{"formula": "Sr2ZnNi2(PO4)4", "space_group": "P1", "property": "magnetic ordering temperature, exchange couplings and magnons", "method": {"name": "r²SCAN+U (U = 2.4 eV on Ni) fit to collinear orders' energies, with a classical Monte Carlo", "program": "The DFT code and UppASD 6.0.2", "known_error": "On oxides and fluorides with a U it was mostly too low, and came within a quarter of the measured ordering temperature for 7 of 9 in our first test but only 1 of 11 in a second, where it gave 0.1 to 2 times the measured one, and it was far too high for a ferromagnetic iodide."}, "notes": ["These values belong to the calculated collinear order, which may well not be the real one, and another order would have others.", "The couplings are from the energies of collinear orders, with the relaxed crystal held. 23 runs were made, in cells of up to 50 atoms. The k-meshes have 36 to 72 points.", "The Curie–Weiss temperature is much rougher than an ordering temperature, and can have the wrong sign where couplings compete.", "With a U the couplings and magnons may still be too strong. Classical spins order too low, which can hide that in the temperature.", "An element's sites are numbered as they come in the structure.", "The remaining notes are on the crystal's structure and ground state.", "In our tests on oxides, the gap in r²SCAN with a U missed measured ones by 0.5 eV on average, and was about as often too wide as too narrow.", "r²SCAN+U can choose the wrong magnetic order, or give one to a crystal that really has none."], "caution": "Some of these results are doubtful; see the notes after them.", "values": {"curie_temperature_K": null}, "structure": {"cell": {"a": 5.432, "b": 6.932, "c": 9.017, "alpha": 110.42, "beta": 101.4, "gamma": 99.3}, "sites": [["Sr", "1a", 0, 0, 0], ["Sr", "1a", 0.5218, 0.4134, 0.8957], ["Zn", "1a", 0.7513, 0.6895, 0.5511], ["Ni", "1a", 0.1102, 0.3541, 0.3917], ["Ni", "1a", 0.4034, 0.0619, 0.5004], ["P", "1a", 0.1761, 0.6293, 0.1868], ["P", "1a", 0.3444, 0.7808, 0.7078], ["P", "1a", 0.6059, 0.2302, 0.2466], ["P", "1a", 0.9134, 0.1874, 0.6429], ["O", "1a", 0.0343, 0.2138, 0.8176], ["O", "1a", 0.0662, 0.7315, 0.7227], ["O", "1a", 0.1125, 0.4066, 0.1944], ["O", "1a", 0.1437, 0.2605, 0.5744], ["O", "1a", 0.1705, 0.7919, 0.3567], ["O", "1a", 0.3673, 0.6122, 0.5391], ["O", "1a", 0.3787, 0.1557, 0.3101], ["O", "1a", 0.4285, 0.6672, 0.1446], ["O", "1a", 0.4163, 0.0004, 0.7032], ["O", "1a", 0.5009, 0.195, 0.069], ["O", "1a", 0.5424, 0.7583, 0.8413], ["O", "1a", 0.7113, 0.3183, 0.6373], ["O", "1a", 0.7627, 0.957, 0.5241], ["O", "1a", 0.765, 0.4581, 0.365], ["O", "1a", 0.8298, 0.1129, 0.2611], ["O", "1a", 0.9599, 0.6588, 0.0655]], "relaxed_in": "r²SCAN+U (U = 2.4 eV on Ni)", "starting_structure": "a calculated one from the Materials Project"}, "ground_state": {"method": "r²SCAN+U", "program": "dft", "energy_above_hull_meV_per_atom": 92, "magnetic_order": "ferrimagnetic", "kind_of_order_is_decided_in_this_method": false}, "notes_on_the_results": {"notes": ["The fit is too poor for any of the figures below to be given as a value. Such a misfit comes from couplings of more than two spins, from orbitals that are filled differently in different orders, or from longer couplings than could be fitted.", "They are fitted to E = −Σ J e·e over pairs of unit vectors, so a positive J favours parallel spins. There are 8 couplings, out to 7.6 Å, which take in those of longer bonds. Of the couplings, 5 are too small to tell from none, and taken as none. The fit has no separate term for one bond within that reach, at 6.93 Å, so its coupling is either missing or taken in by others. The fit misses the energies by 0.21 meV per spin, where those energies span 2.9 meV per spin. The spins are Ni1 1.0 and Ni2 3.0 μB, by the orders' net moments.", "The chief couplings in meV, each with the first atom's number of such neighbours and how their spins lie: Ni1–Ni2 +0.27 (1 at 3.07 Å, opposed), −1.88 (1 at 4.59 Å, opposed); Ni1–Ni1 +0.81 (2 at 5.43 Å, parallel).", "All of one atom's couplings add up to: Ni1 +3.24, Ni2 +1.61 meV. In such a sum each counts as positive where it favours this order. In the model, parallel spins lie 1.6 meV per spin above this order, with the structure held.", "Cooled in UppASD, the model ends in a spiral or canted state, 0.27 meV per spin below this order. That gain is 18.2% of the cooled state's energy. In that state the Ni1–Ni2 pairs at 3.07 Å that are opposed in this order have a mean cosine of +1.00. The gain is under twice what the fit misses its own energies by, so it doesn't show which state is really lower.", "In a classical Monte Carlo (UppASD) the cooled state orders at 3.0 K, against 12 K in mean field. That state isn't the collinear order that was calculated. In one direction its order has next to no stiffness, since its layers or chains are hardly coupled or since couplings cancel, and a lone layer or chain of such spins never quite orders. So the Monte Carlo's figure is only an estimate: the temperature at which the order spreads across the finite sample that was simulated, or across one of its layers. Whether and where the real crystal orders would depend on its anisotropy and on quantum fluctuations, which are left out. The Curie–Weiss temperature is −3.1 K for these classical spins. In a ferrimagnet the Curie–Weiss temperature describes only the susceptibility far above the transition, and says little about the transition itself.", "With the same couplings, quantum spins that all had one S would have mean-field and Curie–Weiss temperatures (S + 1)/S times as large as these classical ones. But the model's moments differ in size, and if the real spins do too, no such factor holds.", "The remaining notes are on the crystal's structure and ground state.", "Started from a learned potential's guess instead, DFT relaxes the crystal into another form, with space group P1 and 12.15 Å³ per atom, which is 6 meV per atom lower, and which the energy above the hull doesn't count.", "The magnetic order is undecided, since the lowest states are too close to rank with confidence."]}, "run_times": {"this_property": ["r²SCAN+U single point, 23 runs (spin-polarised): from 33 s (25 atoms, 72 k-points) to 90 s (50 atoms, 48 k-points) on 16 vCPUs, summing to 22 min.", "UppASD, classical Heisenberg Monte Carlo temperature scan with the model's ground state (2 spins and 3 couplings per cell, supercells of some thousands of spins): 44 s on 16 vCPUs (AMD EPYC).", "Together these used 6.1 vCPU-hours."]}}